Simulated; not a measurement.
{"formula": "Mg2HgF6", "space_group": "P-31m", "property": "Bader charges", "method": {"name": "r²SCAN, with Bader's analysis of the density", "program": "our DFT code", "known_error": "In our tests on over 100 crystals, our DFT code's and VASP's mean charges of an element differed by 0.01 e in the median, and by about 0.3 e at most, in perchlorates, where our DFT code's match a calculation with all the electrons."}, "notes": ["A Bader charge is not an oxidation state: in a salt it's usually smaller, and in an alloy it also counts how the atoms share the space.", "Our own script averages the atoms' charges, and gives any maximum of the density on a bond between two like atoms of a non-metal or metalloid to those atoms.", "The values leave out spin–orbit coupling.", "The remaining notes are on the crystal's structure and ground state.", "The gap of a halide in r²SCAN is typically 25 to 35% too narrow, by our tests.", "With spin–orbit coupling a gap in r²SCAN is usually too narrow, so it needn't be nearer the real one than the gap without."], "structure": {"cell": {"a": 5.236, "c": 4.81}, "sites": [["Mg", "2c", "1/3", "2/3", 0], ["Hg", "1b", 0, 0, 0.5], ["F", "6k", 0.3614, 0, 0.2197]], "relaxed_in": "r²SCAN", "starting_structure": "a calculated one from the Alexandria database"}, "values": {"mean_charges_e": {"Mg": 1.79, "Hg": 1.4, "F": -0.83}, "mean_basin_volumes_Å3": {"Mg": 4.4, "Hg": 18.2, "F": 14.5}}, "ground_state": {"method": "r²SCAN", "program": "our DFT code", "energy_above_hull_meV_per_atom": 35, "magnetic_order": "none"}, "run_times": {"this_property": ["Our DFT code, r²SCAN single point with Bader charges (9 atoms, 392 k-points): 15 s on 4 vCPUs (Intel Xeon)."]}}